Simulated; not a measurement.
{"formula": "Sr(NO3)2", "space_group": "Pa-3", "property": "surface energy and band edges", "of": {"face": "(1 1 0)", "termination": "half a plane of O, with NO2 at 0.31 Å beneath it as cut"}, "method": {"name": "r²SCAN on a slab, with HSE06 for the band edges that are marked so", "program": "dft", "known_error": "In our tests on ten faces, ionisation energies were on average 0.4 eV off in HSE06 and 0.8 in r²SCAN, and up to 1.1 and 1.7 too low (MgO), and seven faces' affinities 0.3 and 0.4 eV off on average, and up to 0.9 and 1.2; the surface energy is untested."}, "notes": ["The band edges are the crystal's own, and leave out the face's states in the gap.", "The cut leaves half of one plane on each side, and a face that ends in a whole plane can have very different values.", "The cut breaks 14.1 Sr–O (2.71 to 2.82 Å) bonds per nm², for the two new faces together.", "The slab is bare and stoichiometric. A learned potential (PET-OMat) chose its cut and starting positions, from which r²SCAN relaxed it, with its middle held. A reconstruction may have been missed.", "The remaining notes are on the crystal's structure and ground state.", "The gap in r²SCAN is typically 20 to 30% too narrow, by our tests."], "caution": "Some of these results are doubtful; see the notes after them.", "structure": {"cell": {"a": 7.767}, "sites": [["Sr", "4a", 0, 0, 0], ["N", "8c", 0.3412, 0.3412, 0.3412], ["O", "24d", 0.0273, 0.7296, 0.7806]], "relaxed_in": "r²SCAN", "starting_structure": "a measured one from the Crystallography Open Database", "slab": {"atoms": 108, "thickness_A": 16.5, "surface_cell": {"a": 7.77, "b": 10.98, "gamma": 90.0}}}, "values": {"surface_energy_J_per_m2": 0.32, "ionisation_energy_eV": 8.18, "electron_affinity_eV": 3.78, "ionisation_energy_hse06_eV": 9.17, "electron_affinity_hse06_eV": 3.29, "gap_at_face_eV": 3.53, "filled_surface_states_above_valence_top_eV": 0.64, "empty_surface_states_below_conduction_bottom_eV": 0.22, "tensile_surface_stress_averaged_over_directions_N_per_m": 0.2, "outer_atoms_move_out_from_slab_middle_A": {"O": 0.49}}, "ground_state": {"method": "r²SCAN", "program": "dft", "energy_above_hull_meV_per_atom": 0, "magnetic_order": "none"}, "notes_on_the_results": {"notes": ["Relaxing moves O atoms by up to 1.1 Å, so the values are of a face that has rearranged, and may no longer end as it was cut."]}, "run_times": {"this_property": ["The learned potential PET-OMat, first guess at the structure, which DFT may not use (36 atoms): 16 s on 4 vCPUs (Intel Xeon).", "The learned potential PET-OMat, screening and relaxations of candidate slabs, 4 runs: from 4.7 min (at most 128 atoms, 1 face) to 12 min (at most 200 atoms, 3 faces) on 16 vCPUs (AMD EPYC), summing to 31 min.", "r²SCAN relaxation in a fixed cell, 2 runs (cell with vacuum): 41 s (72 atoms, 9 k-points, 7 steps) and 63 s (108 atoms, 4 k-points, 10 steps) on 16 vCPUs (AMD EPYC).", "r²SCAN relaxation in a fixed cell (72 atoms, 6 k-points, cell with vacuum, 7 steps): 5 s on one H100 GPU.", "r²SCAN single point, 6 runs: from 9 s (36 atoms, 24 k-points) to 2.1 min (72 atoms, 6 k-points, cell with vacuum) on 4 vCPUs, summing to 4.3 min.", "r²SCAN relaxation in a fixed cell, 3 runs (cell with vacuum): from 65 s (108 atoms, 6 k-points, 8 steps) to 77 s (108 atoms, 9 k-points, 8 steps) on 16 vCPUs (AMD EPYC), summing to 3.5 min.", "r²SCAN single point, 5 runs (cell with vacuum): from 18 s (108 atoms, 4 k-points) to 39 s (180 atoms, 4 k-points) on 16 vCPUs (AMD EPYC), summing to 2.3 min.", "r²SCAN single point (72 atoms, 4 k-points, cell with vacuum): 45 s on 4 vCPUs (AMD EPYC).", "r²SCAN single point with band energies, 3 runs (cell with vacuum): from 84 s (180 atoms, 4 k-points, bands at 6 k-points) to 1.7 min (108 atoms, 9 k-points, bands at 16 k-points) on 16 vCPUs (AMD EPYC), summing to 4.6 min.", "r²SCAN single point with band energies (36 atoms, 3×3×3 k-mesh, bands at 1 k-point): 12 s on 4 vCPUs (AMD EPYC).", "HSE06 single point (36 atoms, 3×3×3 k-mesh): 20 s on 16 vCPUs (AMD EPYC).", "HSE06 single point with band energies (36 atoms, 3×3×3 k-mesh, bands at 1 k-point): 25 s on 16 vCPUs (AMD EPYC).", "HSE06 single point, 3 runs (4 k-points, cell with vacuum): from 80 s (72 atoms) to 2.2 min (108 atoms) on 16 vCPUs (AMD EPYC), summing to 5.0 min.", "Together these used 13 vCPU-hours and 5 s of an H100.", "These runs were for 3 cuts of its faces together."]}}